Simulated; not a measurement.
{"formula": "BaSrSn", "space_group": "Pnma", "property": "infrared spectrum", "method": {"name": "r²SCAN, from the harmonic vibrations at Γ and the Born charges", "program": "dft", "known_error": "In our tests of r²SCAN on 200 measured infrared and Raman lines of 41 crystals, half of the frequencies were within 1.6% and nine in ten within 7%, soft ones worst, but no intensity was compared with a measurement."}, "notes": ["By symmetry, the optical modes are 6Ag + 3B1g + 6B2g + 3B3g, seen in Raman spectra alone; 5B1u + 2B2u + 5B3u, seen in infrared spectra alone; and 3Au, seen in neither.", "The lines are at their harmonic, transverse frequencies. Stability away from Γ wasn't calculated. Intensities are areas, averaged over directions and for a mole of the formula as it's written. A relative one has the largest as 100, and is null where symmetry forbids the line. Brackets give the direction of the field that is absorbed. Only the main shares of the kinetic energy are given.", "The values leave out spin–orbit coupling."], "caution": "The crystal's structure or ground state is in some doubt; see the notes after the results.", "values": {"infrared_active_lines": 12, "strongest_line_cm-1": 65, "its_intensity_km_per_mol": 142, "total_intensity_km_per_mol": 647, "highest_polar_longitudinal_frequency_cm-1": 137, "lines": [{"frequency_cm-1": 47, "symmetry": "Au", "relative_intensity": null, "raman_active": false, "kinetic_energy": "Ba 69%, Sn 23%"}, {"frequency_cm-1": 48, "symmetry": "B3u (∥ a)", "relative_intensity": 7, "raman_active": false, "kinetic_energy": "Ba 85%"}, {"frequency_cm-1": 49, "symmetry": "Ag", "relative_intensity": null, "raman_active": true, "kinetic_energy": "Ba 67%, Sn 25%"}, {"frequency_cm-1": 51, "symmetry": "B1u (∥ c)", "relative_intensity": 9, "raman_active": false, "kinetic_energy": "Ba 37%, Sr 37%, Sn 27%"}, {"frequency_cm-1": 53, "symmetry": "B1g", "relative_intensity": null, "raman_active": true, "kinetic_energy": "Ba 73%, Sr 15%"}, {"frequency_cm-1": 59, "symmetry": "B3g", "relative_intensity": null, "raman_active": true, "kinetic_energy": "Ba 84%"}, {"frequency_cm-1": 60, "symmetry": "Ag", "relative_intensity": null, "raman_active": true, "kinetic_energy": "Ba 77%"}, {"frequency_cm-1": 60, "symmetry": "Au", "relative_intensity": null, "raman_active": false, "kinetic_energy": "Sn 45%, Ba 31%, Sr 25%"}, {"frequency_cm-1": 62, "symmetry": "B2g", "relative_intensity": null, "raman_active": true, "kinetic_energy": "Ba 81%, Sr 19%"}, {"frequency_cm-1": 65, "symmetry": "Ag", "relative_intensity": null, "raman_active": true, "kinetic_energy": "Sr 38%, Sn 35%, Ba 28%"}, {"frequency_cm-1": 65, "symmetry": "B2u (∥ b)", "relative_intensity": 100, "raman_active": false, "kinetic_energy": "Ba 57%, Sn 37%"}, {"frequency_cm-1": 67, "symmetry": "B3g", "relative_intensity": null, "raman_active": true, "kinetic_energy": "Sn 65%, Sr 19%, Ba 16%"}, {"frequency_cm-1": 72, "symmetry": "B1g", "relative_intensity": null, "raman_active": true, "kinetic_energy": "Sn 73%, Ba 21%"}, {"frequency_cm-1": 72, "symmetry": "B3u (∥ a)", "relative_intensity": 55, "raman_active": false, "kinetic_energy": "Ba 54%, Sn 29%, Sr 17%"}, {"frequency_cm-1": 75, "symmetry": "B2g", "relative_intensity": null, "raman_active": true, "kinetic_energy": "Ba 85%"}, {"frequency_cm-1": 76, "symmetry": "B1u (∥ c)", "relative_intensity": 28, "raman_active": false, "kinetic_energy": "Sn 53%, Ba 38%"}, {"frequency_cm-1": 79, "symmetry": "Ag", "relative_intensity": null, "raman_active": true, "kinetic_energy": "Sn 84%"}, {"frequency_cm-1": 86, "symmetry": "B2g", "relative_intensity": null, "raman_active": true, "kinetic_energy": "Sn 66%, Sr 30%"}, {"frequency_cm-1": 90, "symmetry": "B1u (∥ c)", "relative_intensity": 33, "raman_active": false, "kinetic_energy": "Ba 52%, Sn 45%"}, {"frequency_cm-1": 94, "symmetry": "B3u (∥ a)", "relative_intensity": 47, "raman_active": false, "kinetic_energy": "Sn 63%, Sr 32%"}, {"frequency_cm-1": 98, "symmetry": "B2g", "relative_intensity": null, "raman_active": true, "kinetic_energy": "Sr 56%, Sn 38%"}, {"frequency_cm-1": 103, "symmetry": "B2g", "relative_intensity": null, "raman_active": true, "kinetic_energy": "Sn 63%, Sr 28%"}, {"frequency_cm-1": 106, "symmetry": "B3u (∥ a)", "relative_intensity": 27, "raman_active": false, "kinetic_energy": "Sr 64%, Sn 34%"}, {"frequency_cm-1": 106, "symmetry": "B1u (∥ c)", "relative_intensity": 11, "raman_active": false, "kinetic_energy": "Sr 59%, Ba 31%"}, {"frequency_cm-1": 109, "symmetry": "Ag", "relative_intensity": null, "raman_active": true, "kinetic_energy": "Sr 68%, Ba 24%"}, {"frequency_cm-1": 116, "symmetry": "Au", "relative_intensity": null, "raman_active": false, "kinetic_energy": "Sr 68%, Sn 32%"}, {"frequency_cm-1": 117, "symmetry": "B2u (∥ b)", "relative_intensity": 70, "raman_active": false, "kinetic_energy": "Sr 69%, Sn 29%"}, {"frequency_cm-1": 120, "symmetry": "B3u (∥ a)", "relative_intensity": 8, "raman_active": false, "kinetic_energy": "Sr 56%, Sn 31%"}, {"frequency_cm-1": 121, "symmetry": "B3g", "relative_intensity": null, "raman_active": true, "kinetic_energy": "Sr 77%, Sn 23%"}, {"frequency_cm-1": 123, "symmetry": "Ag", "relative_intensity": null, "raman_active": true, "kinetic_energy": "Sr 64%, Sn 36%"}, {"frequency_cm-1": 123, "symmetry": "B2g", "relative_intensity": null, "raman_active": true, "kinetic_energy": "Sr 67%, Sn 18%"}, {"frequency_cm-1": 124, "symmetry": "B1u (∥ c)", "relative_intensity": 59, "raman_active": false, "kinetic_energy": "Sr 66%, Sn 31%"}, {"frequency_cm-1": 126, "symmetry": "B1g", "relative_intensity": null, "raman_active": true, "kinetic_energy": "Sr 78%, Sn 15%"}]}, "structure": {"cell": {"a": 8.955, "b": 5.484, "c": 10.153}, "sites": [["Ba", "4c", 0.0228, 0.25, 0.1797], ["Sr", "4c", 0.1474, 0.25, 0.5754], ["Sn", "4c", 0.2643, 0.25, 0.8944]], "relaxed_in": "r²SCAN", "starting_structure": "a calculated one from the Alexandria database"}, "ground_state": {"method": "r²SCAN", "program": "dft", "energy_above_hull_meV_per_atom": 0, "magnetic_order": "none"}, "notes_on_the_results": {"notes": ["The Born charges, as means over directions and each element's atoms, are 2.45 for Ba, 1.69 for Sr and −4.14 for Sn.", "The remaining notes are on the crystal's structure and ground state.", "In r²SCAN, a gap as narrow as this crystal's is often half the real one, or less."]}, "run_times": {"this_property": ["r²SCAN DFPT Γ-point phonons, permittivity and Born charges with their ground state (12 atoms, 90 k-points, further k-points of its own for the field's response): 4.3 min on 16 vCPUs (Intel Xeon)."]}}